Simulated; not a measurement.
{"formula": "La3Ga2Sn2", "space_group": "Immm", "property": "orbital make-up of the electronic states", "method": {"name": "r²SCAN, with Löwdin's projections of the states", "program": "our DFT code", "known_error": "In our tests on 61 crystals, our DFT code and VASP agreed within 0.05 eV on a centre and 1 point on a share nine times in ten, but another choice of orbitals often changes a share by 10 to 60% of itself, and typically moves a centre by 0.1 eV, or by 0.3 for an early metal's d and 0.7 for a metal's p."}, "notes": ["Our DFT code projects the states on free atoms' orbitals, made orthogonal by Löwdin's method, and our own script averages over energy, so counts and shares are approximate.", "A shell's centre is the mean energy of the middle 80% of its filled states, over all its element's atoms, and its marks are the means around their 10% and 90% points. Its count includes its share of the bonds, so a formally empty shell has one too.", "Energies are from the Fermi level, and states are counted down to −12 eV, or −17 for La 5d, Ga 4s, Ga 4p, Sn 5s and Sn 5p. A shell may have gaps between its marks, so its centre is a mean and needn't be a level. Weight in a distant band can pull a mark far out, and the centre too.", "Densities of states are of both spins, and are converged to about 5%, except beside narrow peaks and in dips. Those at the Fermi level are averaged over about 0.1 eV, so beside a steep edge they take in its tail.", "The rest of the states lies in shells that aren't named, such as most elements' outer s, or in no orbital, as between the atoms. Most metals' empty p shells aren't projected on, so their neighbours' counts and shares take in part of that weight.", "The d shell of La is wide enough to take in part of the neighbours' states, so its weight in the filled states and at the Fermi level can be too high.", "The f shell of La is empty in the free atom, so its count is mixed in from other states, and its weight in the filled states and at the Fermi level depends much on the projection.", "These states are calculated without spin–orbit coupling, which would split Sn 5p.", "The remaining notes are on the crystal's structure and ground state.", "r²SCAN can give a metal moments that are too large, or that the real one lacks, and can choose the wrong order."], "caution": "The crystal's structure or ground state is in some doubt; see the notes after the results.", "values": {"filled_shells": {"La 5d": {"electrons_per_atom": 2.1, "centre_eV": -1.64, "lower_mark_eV": -6.0, "upper_mark_eV": -0.2}, "La 4f": {"electrons_per_atom": 0.1, "centre_eV": -1.45, "lower_mark_eV": -4.6, "upper_mark_eV": -0.2}, "Ga 4s": {"electrons_per_atom": 1.0, "centre_eV": -6.82, "lower_mark_eV": -9.0, "upper_mark_eV": -3.5}, "Ga 4p": {"electrons_per_atom": 2.2, "centre_eV": -2.64, "lower_mark_eV": -7.3, "upper_mark_eV": -0.7}, "Sn 5s": {"electrons_per_atom": 1.2, "centre_eV": -7.51, "lower_mark_eV": -8.9, "upper_mark_eV": -4.4}, "Sn 5p": {"electrons_per_atom": 2.8, "centre_eV": -2.22, "lower_mark_eV": -5.0, "upper_mark_eV": -1.1}}, "states_at_the_fermi_level_per_eV_per_atom": 0.48, "mean_states_per_eV_per_atom_in_ranges_from_the_fermi_level": {"−1.5 to 0 eV": 0.65, "−0.3 to 0 eV": 0.61, "0 to 0.3 eV": 0.45, "0 to 1.5 eV": 0.73}, "shares_at_the_fermi_level_percent": {"La 5d": 66, "Ga 4p": 15, "Sn 5p": 7, "La 4f": 6, "Ga 4s": 1, "Sn 5s": 1, "the rest": 4}, "states_at_the_fermi_level_per_eV_per_atom_of_its_element": {"La 5d": 0.74, "La 4f": 0.063, "Ga 4s": 0.023, "Ga 4p": 0.25, "Sn 5s": 0.013, "Sn 5p": 0.12}}, "structure": {"cell": {"a": 4.397, "b": 4.645, "c": 19.628}, "sites": [["La", "2a", 0, 0, 0], ["La", "4j", 0.5, 0, 0.184], ["Ga", "4i", 0, 0, 0.4381], ["Sn", "4j", 0.5, 0, 0.3585]], "relaxed_in": "r²SCAN", "starting_structure": "a calculated one from the Alexandria database"}, "ground_state": {"method": "r²SCAN", "program": "our DFT code", "energy_above_hull_meV_per_atom": 25, "magnetic_order": "antiferromagnetic", "kind_of_order_is_decided_in_this_method": false}, "notes_on_the_results": {"notes": ["Within 1.5 eV of the Fermi level the density of states, per eV and atom and averaged over about 0.1 eV, is highest (1.43) at +1.40 eV. Within 1.5 eV of the Fermi level it is lowest (0.40) at −0.75 eV.", "The remaining notes are on the crystal's structure and ground state.", "The magnetic order is undecided, since the lowest states are too close to rank with confidence."]}, "run_times": {"this_property": ["Our DFT code, r²SCAN single point with density of states (14 atoms, 192 k-points, 840-point k-mesh for the density of states, spin-polarised): 1.9 min on 16 vCPUs (AMD EPYC)."]}}